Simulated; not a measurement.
{"formula": "Cs2Tl2IrO4", "space_group": "C2/m", "property": "refractive index and optical absorption", "method": {"name": "r²SCAN+rVV10 by independent particles, moved to HSE06's gap, without excitons, local fields, phonons or spin–orbit coupling", "program": "dft", "known_error": "We have no test on magnets, and in our tests on 54 other crystals with direct gaps over 1.2 eV, it missed the refractive index measured below the gap by 3% on average."}, "notes": ["Spin–orbit coupling, which is left out, may change the gap and this spectrum.", "The onsets share the error of HSE06's gap. In our one test on a magnet of a 4d or 5d metal HSE06's gap was about 2 eV wider than the measured one, and in 44 magnetic insulators of 3d metals it missed by 0.7 eV on average.", "The remaining notes are on the crystal's structure and ground state.", "Without a U, the gap in r²SCAN+rVV10 of a compound with moments on an open d shell can be several times too narrow.", "With spin–orbit coupling a gap in r²SCAN+rVV10 is usually too narrow, so it needn't be nearer the real one than the gap without.", "The magnetic orders were compared without spin–orbit coupling, which is strong on Ir, and can change which is lowest.", "r²SCAN+rVV10 can choose the wrong magnetic order, or give one to a crystal that really has none."], "caution": "Some of these results are doubtful; see the notes after them.", "structure": {"cell": {"a": 10.739, "b": 6.369, "c": 6.698, "beta": 118.22}, "sites": [["Cs", "4i", 0.3853, 0, 0.161], ["Tl", "4i", 0.1723, 0, 0.5523], ["Ir", "2a", 0, 0, 0], ["O", "8j", 0.1151, 0.2088, 0.2119]], "relaxed_in": "r²SCAN+rVV10", "starting_structure": "a calculated one, made by putting other elements into a structure from the Materials Project or the Crystallography Open Database and relaxing it with the learned potential PET-OMat"}, "values": {"refractive_index_at_long_wavelengths": 2.35, "electronic_permittivity": 5.5, "refractive_index_at_589_nm": 2.81, "refractive_index_at_589_nm_by_polarisation": {"at 10° from a": 2.33, "along b": 2.76, "nearly perpendicular to the ab plane": 3.28}, "birefringence_at_long_wavelengths": 0.483, "birefringence_at_589_nm": 0.947, "abbe_number": null, "onset_of_direct_absorption_at_1_per_μm_eV": 1.93, "onset_above_band_gap_eV": 0.04, "onset_of_direct_absorption_at_10_per_μm_eV": 2.07, "direct_absorption_at_589_nm_per_μm": 12, "efficiency_of_an_ideal_solar_cell_0.5_μm_thick_by_direct_absorption_percent": 23.6}, "ground_state": {"method": "r²SCAN+rVV10", "program": "dft", "energy_above_hull_meV_per_atom": 51, "magnetic_order": "antiferromagnetic"}, "notes_on_the_results": {"notes": ["Every transition is moved up by 1.01 eV, which makes the least direct gap 1.93 eV, as in HSE06. The band gap in HSE06 is 1.90 eV, and without phonons nothing is absorbed between the two.", "The transition across r²SCAN+rVV10's least direct gap is weak: its Kane energy 2|p|²/m is 0.27 eV, as a mean over polarisations. The first transition at that point whose mean Kane energy is 1 eV or more lies 2.66 eV higher.", "Some polarisation reaches 1 per μm at 1.93 eV, and at 2.12 eV all of them do, a spread of 0.19 eV. The first polarisation lies at 58° from c and the last at 24° from a, 84° apart.", "Up to 9 eV, the mean ε₂, smoothed by 0.1 eV, has 5 peaks, of which the lowest in energy and the most prominent are 2.8 at 2.2 eV, 4.9 at 3.8 eV, 5.0 at 4.6 eV and 4.4 at 5.8 eV.", "Light of 589 nm lies above the direct gap, so the index there is the real part of a complex one, which we haven't tested and which can change fast with the wavelength. The mean index doesn't rise from 656 nm to 486, where it is 2.77 and 2.52, so it has no Abbe number.", "Sunlight (AM1.5G) offers 17.1 mA/cm² above the band gap of 1.90 eV, of which a film 500 nm thick on a mirror, with no reflection at its front, absorbs 16.1. With only the radiative loss of a perfect absorber with that gap, a film's efficiency would be 23.6%. That is as uncertain as the absorption near the edge.", "The shift exceeds the gap that it corrects, so the strength of the absorption near the edge is uncertain. Where that absorption is strong, the index is uncertain too, even at long wavelengths. In a magnet one shift for all transitions is crude, and those within an ion's own shell, which colour many such crystals, are missing. With Tl, spin–orbit coupling could lower the edge by anything from almost nothing to about 1.2 eV, and no value from this spectrum is corrected for that. If p, d or f levels of Tl and Ir form a band edge, spin–orbit coupling mixes them, which can brighten a weak or forbidden transition, though not one that parity forbids, and can shrink the spread between polarisations."]}, "run_times": {"this_property": ["HSE06 single point with band energies (18 atoms, 18 k-points, bands at 9 k-points, spin-polarised): 20 s on 16 vCPUs (AMD EPYC).", "r²SCAN+rVV10 single point with independent-particle optics (18 atoms, 96 k-points, 171 bands, k·p interpolation between the k-points, spin-polarised): 59 s on 16 vCPUs (AMD EPYC).", "r²SCAN+rVV10 single point with independent-particle optics (18 atoms, 96 k-points, 1 k-point for the optics, 37 empty bands, spin-polarised): 28 s on 16 vCPUs (AMD EPYC).", "Together these used 29 vCPU-minutes."]}}